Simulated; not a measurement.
{"series": "CoCl2* + SiH3* → CoCl* + SiH3Cl*, on the clean faces of conductors", "what_changes": "the face", "about": "These values are gathered from the members' own records, and the series may have further members that aren't given here. A pair of members is compared in the methods that have both. The methods disagree on it if two put it in opposite orders, each by more than any stated margin, and it's otherwise too close to tell if one is within that margin. Signs are counted likewise. A percentage is null where the mean size is within the margin. Agreement between methods doesn't show that they're right.", "quantities": [{"quantity": "the barrier, as the rise from the reactants to the highest of them, the top and the products, in eV", "methods_and_checks": ["Plane-wave PAW DFT. rev-vdW-DF2 made the structures and vibrations, from starts that learned potentials proposed, and r²SCAN+rVV10, optB88-vdW and RPBE are single points on those structures. optB88-vdW is close kin to rev-vdW-DF2, so their agreement shows little, and RPBE has no dispersion, so it binds large fragments too weakly. A star marks what is adsorbed. Each fragment is alone in its cell on a clean face, where a film that grows is crowded and rough. Energies are electronic, with no zero-point energy unless they say so. Against 15 barriers of small molecules on Ru, Rh, Ir and NiAl, derived from measurements (three are those of functionals that match molecular beams, one of them RPBE), the mean absolute error was 0.41 eV (46% of the mean size) in rev-vdW-DF2, 0.50 (55%) in r²SCAN+rVV10, 0.35 (39%) in optB88-vdW and 0.16 (18%) in RPBE. On average rev-vdW-DF2 put the 7 from the gas 0.56 eV (77%) too low, the 5 splittings on the surface 0.29 eV (31%) too low and the 3 recombinations 0.28 eV (22%) too high. In rev-vdW-DF2, 29 differences between them of over 0.2 eV (0.87 on average) were 58% off, and 86% had the right sign. So rev-vdW-DF2 missed our pass mark (0.2 eV and 25%, with differences under 50% off and 85% right in sign). RPBE met it. Trends between faces are barely tested. No measured case had a halogen, a precursor or a large ligand, or was on Mo or a silicide. In all 26 whole reactions that were checked against tabulated enthalpies (of metal halides, carbonyls and RuO₄), all four methods put the way from the gaseous precursor to the film too far uphill, by a mean 1.6 to 1.9 eV a molecule (47% to 57% of the mean size). Their spread doesn't show this error, and how it's shared among the steps is unknown."], "members": [{"member": "Co(0001)", "note": "In DFT a rough band between a minimum of the reactants and one of the products showed no saddle above both, so the top is the highest minimum on it.", "rev-vdW-DF2": 2.44, "r²SCAN+rVV10": 2.4, "optB88-vdW": 2.23, "RPBE": 1.07}, {"member": "CoSi(100)", "note": "CoCl* has a moment, but r²SCAN+rVV10 would make the whole slab a magnet. So that method ran without spin, and its energy includes rev-vdW-DF2's change with spin, of -0.07 eV. The top has a moment, but r²SCAN+rVV10 would make the whole slab a magnet. So that method ran without spin, and its energy includes rev-vdW-DF2's change with spin, of -0.05 eV.", "rev-vdW-DF2": 0.93, "r²SCAN+rVV10": 1.13, "optB88-vdW": 0.82, "RPBE": 0.75}, {"member": "CoSi₂(110)", "note": "Further bonds part past its top. SiH3Cl* is taken as it lands from the gas, with no full bond from its Si to the slab. A form with one may be much lower, and may be the one in which it lands on another face.", "rev-vdW-DF2": 1.06, "r²SCAN+rVV10": 0.87, "optB88-vdW": 1.04, "RPBE": 1.02}, {"member": "CoSi₂(111)", "note": "On the lowest proposed path DFT couldn't converge this step's saddle, so the barrier is only an estimate, which may be too high or too low. Further bonds part past its top. SiH3Cl* is taken as it lands from the gas, with no full bond from its Si to the slab. A form with one may be much lower, and may be the one in which it lands on another face.", "rev-vdW-DF2": 0.72, "r²SCAN+rVV10": 0.96, "optB88-vdW": 0.57, "RPBE": 0.56}], "agreement": {"margin": 0.05, "all methods but RPBE": {"on_each_member's_sign": {"agree": 4, "disagree": 0}, "on_each_pair's_order": {"agree": 4, "disagree": 2}}, "all methods": {"on_each_member's_sign": {"agree": 4, "disagree": 0}, "on_each_pair's_order": {"agree": 3, "disagree": 2, "too_close_to_tell": 1}}, "r²SCAN+rVV10 against rev-vdW-DF2": {"on_each_member's_sign": {"agree": 4, "disagree": 0}, "on_each_pair's_order": {"agree": 4, "disagree": 2}, "mean_difference": 0.0525, "mean_absolute_difference_as_percent_of_the_mean_size": 13.0, "mean_absolute_difference_in_changes_between_members_as_percent_of_their_mean_size": 28.9}, "optB88-vdW against rev-vdW-DF2": {"on_each_member's_sign": {"agree": 4, "disagree": 0}, "on_each_pair's_order": {"agree": 6, "disagree": 0}, "mean_difference": -0.123, "mean_absolute_difference_as_percent_of_the_mean_size": 9.5, "mean_absolute_difference_in_changes_between_members_as_percent_of_their_mean_size": 11.5}, "RPBE against rev-vdW-DF2": {"on_each_member's_sign": {"agree": 4, "disagree": 0}, "on_each_pair's_order": {"agree": 5, "disagree": 0, "too_close_to_tell": 1}, "mean_difference": -0.438, "mean_absolute_difference_as_percent_of_the_mean_size": 34.0, "mean_absolute_difference_in_changes_between_members_as_percent_of_their_mean_size": 75.8}}}, {"quantity": "the reaction's energy, in eV", "methods_and_checks": ["Plane-wave PAW DFT. rev-vdW-DF2 made the structures and vibrations, from starts that learned potentials proposed, and r²SCAN+rVV10, optB88-vdW and RPBE are single points on those structures. optB88-vdW is close kin to rev-vdW-DF2, so their agreement shows little, and RPBE has no dispersion, so it binds large fragments too weakly. A star marks what is adsorbed. Each fragment is alone in its cell on a clean face, where a film that grows is crowded and rough. Energies are electronic, with no zero-point energy unless they say so. Against 9 binding energies of H, O and small molecules on Ru, Rh and Ir, derived from measurements, the mean absolute error was 0.33 eV (29% of the mean size) in rev-vdW-DF2, 0.49 (43%) in r²SCAN+rVV10, 0.33 (29%) in optB88-vdW and 0.29 (25%) in RPBE. In rev-vdW-DF2, all of them were too strong. RPBE's error is mostly that of NH₃ and two alkanes, which it binds too weakly or not at all. In rev-vdW-DF2, 7 differences between them of over 0.2 eV (0.61 on average) were 25% off, and 100% had the right sign. So rev-vdW-DF2 missed our pass mark (0.2 eV and 25%, with differences under 50% off and 85% right in sign). Trends between faces are barely tested. No measured case had a halogen, a precursor or a large ligand, or was on Mo or a compound. In all 26 whole reactions that were checked against tabulated enthalpies (of metal halides, carbonyls and RuO₄), all four methods put the way from the gaseous precursor to the film too far uphill, by a mean 1.6 to 1.9 eV a molecule (47% to 57% of the mean size). Their spread doesn't show this error, and how it's shared among the steps is unknown."], "members": [{"member": "CoSi(100)", "note": "CoCl* has a moment, but r²SCAN+rVV10 would make the whole slab a magnet. So that method ran without spin, and its energy includes rev-vdW-DF2's change with spin, of -0.07 eV.", "rev-vdW-DF2": 0.53, "r²SCAN+rVV10": 0.74, "optB88-vdW": 0.41, "RPBE": 0.33}, {"member": "CoSi₂(110)", "note": "SiH3Cl* is taken as it lands from the gas, with no full bond from its Si to the slab. A form with one may be much lower, and may be the one in which it lands on another face.", "rev-vdW-DF2": 0.08, "r²SCAN+rVV10": 0.18, "optB88-vdW": 0.13, "RPBE": 0.0}, {"member": "CoSi₂(111)", "note": "SiH3Cl* is taken as it lands from the gas, with no full bond from its Si to the slab. A form with one may be much lower, and may be the one in which it lands on another face.", "rev-vdW-DF2": 0.72, "r²SCAN+rVV10": 0.96, "optB88-vdW": 0.57, "RPBE": 0.41}], "agreement": {"margin": 0.05, "all methods but RPBE": {"on_each_member's_sign": {"agree": 3, "disagree": 0}, "on_each_pair's_order": {"agree": 3, "disagree": 0}}, "all methods": {"on_each_member's_sign": {"agree": 2, "disagree": 0, "too_close_to_tell": 1}, "on_each_pair's_order": {"agree": 3, "disagree": 0}}, "r²SCAN+rVV10 against rev-vdW-DF2": {"on_each_member's_sign": {"agree": 3, "disagree": 0}, "on_each_pair's_order": {"agree": 3, "disagree": 0}, "mean_difference": 0.183, "mean_absolute_difference_as_percent_of_the_mean_size": 41.4, "mean_absolute_difference_in_changes_between_members_as_percent_of_their_mean_size": 21.9}, "optB88-vdW against rev-vdW-DF2": {"on_each_member's_sign": {"agree": 3, "disagree": 0}, "on_each_pair's_order": {"agree": 3, "disagree": 0}, "mean_difference": -0.0733, "mean_absolute_difference_as_percent_of_the_mean_size": 24.1, "mean_absolute_difference_in_changes_between_members_as_percent_of_their_mean_size": 31.2}, "RPBE against rev-vdW-DF2": {"on_each_member's_sign": {"agree": 2, "disagree": 0, "too_close_to_tell": 1}, "on_each_pair's_order": {"agree": 3, "disagree": 0}, "mean_difference": -0.197, "mean_absolute_difference_as_percent_of_the_mean_size": 44.4, "mean_absolute_difference_in_changes_between_members_as_percent_of_their_mean_size": 35.9}}}]}